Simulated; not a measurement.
{"formula": "K2GeBr2Cl2", "space_group": "I4/mmm", "property": "Bader charges", "method": {"name": "r²SCAN+rVV10, with Bader's analysis of the density", "program": "our DFT code", "known_error": "In our tests on over 100 crystals, our DFT code's and VASP's mean charges of an element differed by 0.01 e in the median, and by about 0.3 e at most, in perchlorates, where our DFT code's match a calculation with all the electrons."}, "notes": ["A Bader charge is not an oxidation state: in a salt it's usually smaller, and in an alloy it also counts how the atoms share the space.", "Our own script averages the atoms' charges, and gives any maximum of the density on a bond between two like atoms of a non-metal or metalloid to those atoms.", "The remaining notes are on the crystal's structure and ground state.", "The gap of a halide in r²SCAN+rVV10 is typically 25 to 35% too narrow, by our tests."], "structure": {"cell": {"a": 5.121, "c": 16.476}, "sites": [["K", "4e", 0, 0, 0.3647], ["Ge", "2a", 0, 0, 0], ["Br", "4e", 0, 0, 0.1688], ["Cl", "4c", 0, 0.5, 0]], "relaxed_in": "r²SCAN+rVV10", "starting_structure": "a calculated one from the Open Quantum Materials Database"}, "values": {"mean_charges_e": {"K": 0.88, "Ge": 1.12, "Br": -0.73, "Cl": -0.7}, "mean_basin_volumes_Å3": {"K": 23.1, "Ge": 15.3, "Br": 46.5, "Cl": 29.6}}, "ground_state": {"method": "r²SCAN+rVV10", "program": "our DFT code", "energy_above_hull_meV_per_atom": 40, "magnetic_order": "none"}, "run_times": {"this_property": ["Our DFT code, r²SCAN+rVV10 single point with Bader charges (7 atoms, 200 k-points): 10 s on 4 vCPUs (Intel Xeon)."]}}